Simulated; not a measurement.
{"material": "amorphous C₃₄Si₃₀N₁₉H₁₇ at 2.119 g/cm³", "nominal_atomic_percent": {"C": 34.0, "H": 17.0, "N": 19.0, "Si": 30.0}, "how_its_cells_were_made": "Learned potentials (NEPs) cooled 6 melts of about 113 atoms (starting temperature 3800 to 4000 K) at 8.2 to 8.8 K/ps, at the stated density. Of several coolings of each, the amorphous one of lowest energy was annealed by the learned potential PET-MAD. The amorphous ones were 6 from NEP89. VASP, in r²SCAN+rVV10 without spin, then relaxed each glass's atoms at 0 K. Springs hindered gas molecules from forming while it was hot. The density is an input. So fast a quench leaves far more dangling bonds than a real film has, and the composition may really crystallise or unmix.", "cell": "Number 3 of 6. One cell's values scatter about the glass's.", "atoms_in_the_cell": {"C": 38, "H": 19, "N": 21, "Si": 34}, "structure": {"method": "A learned potential's quench, last relaxed in r²SCAN+rVV10 by our DFT code.", "cubic_cell_side_angstrom": 11.056, "positions_angstrom": {"C": [[7.17, 4.46, 7.08], [7.85, 9.43, 2.56], [6.03, 9.36, 9.55], [5.14, 6.69, 7.8], [3.9, 6.07, 8.32], [9.98, 7.7, 8.49], [2.92, 1.3, 6.02], [10.96, 3.44, 1.55], [0.71, 9.41, 5.03], [1.95, 4.51, 2.41], [0.52, 10.88, 10.29], [5.96, 3.49, 1.55], [7.15, 7.82, 7.74], [10.4, 6.04, 3.36], [9.35, 6.31, 2.35], [7.37, 3.61, 1.06], [10.62, 2.11, 6.75], [4.83, 3.38, 7.5], [7.1, 9.75, 3.79], [1.24, 3.6, 1.59], [9.15, 0.36, 1.4], [9.12, 2.1, 7.22], [5.72, 7.75, 7.16], [10.5, 9.34, 5.37], [6.82, 1.13, 8.96], [3.27, 4.22, 2.61], [9.31, 9.21, 5.9], [3.38, 9.2, 2.55], [10.35, 2.58, 0.52], [6.36, 8.91, 4.56], [6.31, 2.25, 9.56], [3.63, 3.77, 10.33], [10.85, 9.01, 8.38], [5.99, 3.79, 7.18], [7.22, 8.68, 8.95], [3.0, 9.11, 1.28], [10.29, 4.4, 8.35], [8.53, 10.43, 1.96]], "H": [[6.42, 7.85, 4.29], [5.25, 4.15, 4.47], [8.33, 1.78, 10.4], [9.32, 4.1, 5.3], [5.93, 3.36, 2.64], [7.1, 10.81, 4.03], [0.15, 1.4, 7.34], [10.95, 9.3, 7.35], [0.96, 9.4, 3.97], [6.21, 9.65, 10.59], [8.77, 10.13, 6.15], [10.34, 4.03, 2.22], [8.45, 2.12, 6.35], [5.14, 8.71, 9.54], [3.69, 10.17, 2.93], [1.83, 2.87, 1.03], [3.02, 10.02, 0.67], [0.88, 0.75, 1.86], [10.69, 1.75, 5.72]], "N": [[2.22, 10.06, 7.63], [1.37, 5.88, 9.31], [1.81, 7.39, 6.9], [2.03, 3.75, 7.82], [3.28, 5.2, 5.62], [0.98, 6.95, 1.2], [10.15, 5.47, 10.64], [4.98, 10.52, 6.96], [7.39, 4.76, 3.89], [4.48, 6.57, 3.33], [8.89, 6.3, 5.91], [4.02, 0.85, 8.85], [0.53, 5.08, 5.84], [2.59, 1.94, 5.11], [2.33, 8.27, 9.76], [1.94, 6.95, 4.09], [4.02, 6.55, 0.34], [9.07, 7.88, 0.33], [6.78, 6.56, 1.65], [6.23, 5.18, 9.82], [3.57, 8.77, 5.34]], "Si": [[8.13, 7.71, 1.8], [10.19, 5.61, 5.02], [10.68, 6.06, 9.07], [8.65, 3.66, 8.22], [7.23, 3.76, 10.19], [11.02, 0.73, 0.69], [10.27, 6.66, 0.79], [4.5, 5.45, 10.03], [5.55, 10.92, 8.57], [3.4, 7.87, 3.84], [3.43, 0.16, 7.39], [2.44, 7.6, 0.34], [6.69, 5.95, 8.32], [10.73, 3.86, 10.24], [1.35, 9.63, 9.2], [8.84, 7.7, 6.9], [3.45, 4.55, 7.19], [2.06, 8.98, 6.25], [8.6, 2.08, 0.77], [7.79, 5.19, 2.32], [4.51, 2.47, 9.18], [1.06, 6.16, 2.81], [1.85, 6.19, 5.63], [10.02, 10.43, 9.41], [1.86, 4.19, 9.54], [7.94, 4.94, 5.4], [5.16, 9.1, 5.98], [2.35, 7.03, 8.52], [5.1, 6.36, 1.72], [4.12, 4.99, 4.09], [8.51, 0.66, 8.3], [0.42, 3.81, 7.07], [4.22, 3.58, 1.12], [8.85, 8.54, 9.82]]}}, "density": {"method": "It's an input.", "g_per_cm3": 2.12}, "pressure": {"method": "The static pressure at that density, in r²SCAN+rVV10 by our DFT code.", "known_error": "It was within 1.5 GPa of VASP's in 19 films. It depends on the quench, and isn't a prediction of a deposited film's stress.", "gpa": -1.8}, "thermal_conductivity": {"method": "Calculated by the harmonic theory of Allen and Feldman, in r²SCAN+rVV10 without spin, by our plane-wave PAW DFT code. That relaxed the cell's atoms again at its volume, to 0.003 eV/Å, and found its force constants by perturbation theory, at 500 eV and the k-point (¼, ¼, ¼). They were interpolated to 4×4×4 wavevectors, with the long-ranged forces of the Born charges. A mode's diffusivity sums its couplings to the others by the heat flux, and we gave that sum's delta function a Gaussian's standard deviation of 1.8 meV, which is four spacings of the lower half of the modes. The modes have Bose–Einstein statistics, and the structure is frozen at every temperature. Anharmonicity, the long free paths of sound waves, any electrons' heat and a film's interfaces are left out.", "known_error": "It failed its check, and can read far too low. For 17 films of silicon nitride, silicon and carbon at room temperature, it gave a median 0.7 of the measured value, and 0.4 to 1.0 for eight in ten. It told them apart no better than one constant does. Hydrogenated silicon came out at a third of the measured value, and a bulk diamond-like carbon at under a tenth. Three carbon films read 0.8 to 1.5 at room temperature, and 0.4 to 0.9 at 100 K.", "cautions": ["Some of these results are doubtful; see the notes after them."], "at_300_k_w_per_m_k": 0.828, "along_x_y_and_z_at_300_k_w_per_m_k": [1.01, 0.646, 0.829], "by_temperature_w_per_m_k": {"100 K": 0.348, "150 K": 0.531, "200 K": 0.664, "250 K": 0.759, "300 K": 0.828, "400 K": 0.915, "500 K": 0.964, "600 K": 0.995}, "notes_on_the_results": {"cautions": ["In this cell, halving or doubling the Gaussian changes the value at 100 K by 10%."]}}, "dielectric_response": {"method": "Perturbation theory in r²SCAN+rVV10 by our DFT code, on a shifted 2×2×2 mesh, with the ions' part from the harmonic modes at Γ. One soft mode can dominate that part in a cell.", "known_error": "These weren't checked against measurements, and defect levels in a quenched cell's gap can inflate them. In 16 cells the electronic constant was a median 7% above that of a method in VASP, and the static one 11%.", "electronic_dielectric_constant": 6.11, "static_dielectric_constant": 9.5, "mean_born_charges_e": {"C": -0.99, "H": -0.08, "N": -2.55, "Si": 2.73}}, "run_times": ["r²SCAN+rVV10 relaxation, perturbation theory with a field and Allen–Feldman sums in our DFT code (112 atoms): 818 s on 16 vCPUs (Intel Xeon)."]}